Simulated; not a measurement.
{"fragment": "Rh(hfac)(CO)2", "formula": "RhC7HO4F6", "covered_by": "H*, 18 in the cell, or 10.1 a nm²", "abbreviations": {"hfac": "hexafluoroacetylacetonate, C5HO2F6"}, "face": "Rh(211)", "about": "Part of a network of reactions for the thermal atomic layer deposition of Rh on itself. The slab was cut from the crystal at rev-vdW-DF2's lattice (a = 3.811 Å), and is 8.4 Å thick, with its lowest 50% of atoms held. It has (111) terraces three atoms wide, between (100) steps. In rev-vdW-DF2's tests of this slab with Cl, CO and an adatom, a finer k-mesh than the energies' moved an energy of adsorption by up to 0.02 eV (1.3%), a wider cell (where the site was the same) by 0.006 eV (0.4%), and more held layers by 0.03 eV (1.7%), where the percentages are of those energies' mean size. The clean slab has no moment in rev-vdW-DF2, but r²SCAN+rVV10 has a magnetic state that is 2 meV an atom lower, which isn't used.", "method": "Plane-wave PAW DFT in our DFT code. rev-vdW-DF2 made the structures and vibrations, from starts that learned potentials proposed, and r²SCAN+rVV10, optB88-vdW and RPBE are single points on those structures. optB88-vdW is close kin to rev-vdW-DF2, so their agreement shows little. RPBE has no dispersion, so it binds large fragments too weakly, to the slab and to each other. A star marks what is adsorbed. Energies are electronic, with no zero-point energy unless they say so. PET-MAD ran with D3 dispersion. The slab is Rh120, with its lowest 60 atoms held, in a cell of 1.78 nm² by 25 Å, with a dipole correction. Its k-mesh is 2×2 shifted for structures and 2×2 shifted for energies, which are extrapolated from a Gaussian smearing of 0.2 eV. Each energy had a search for lower electronic states. rev-vdW-DF2's also tested for a magnet, and the other methods have spin only where it found one. In a bond or a structure the slab's atoms are marked (s) and the layer's (l), and z is from the slab's highest atom under the layer alone. Atoms count as bonded within 1.22 times the sum of their covalent radii plus 0.1 Å, and hollows of different stacking aren't told apart. Wavenumbers are with the slab held still, so by the reduced mass the stretch of a bond to one of its atoms is too low, by up to about half where that atom is much the lighter. The layer is held still too, so the stretch of a heavy atom's bond to one of its light atoms can be several times too low. The layer's copies are spectators, and whatever the equation names is added to them. Every structure has that same count, which stay whole on the slab but are arranged anew, and its energy is taken against the layer alone, as its own search arranged it, which needn't be the lowest way. What is added can squeeze the spectators into the rest of a small cell, which can cost more than on a wide face at this coverage. Only a metal atom that is added, bare or in a complex, may bond to spectators, and not if one of its ligands is their like. Any other bond to one counts as another species, and so as another step. Whether such a layer would form, or last at a process's temperature, isn't tested here.", "the_layer_alone_in_rev-vdW-DF2": {"copies_by_their_bonds": {"H to 2 Rh": 10, "H to 3 Rh": 8}}, "known_errors": ["Against 9 binding energies of H, O and small molecules on Ru, Rh and Ir, derived from measurements, the mean absolute error was 0.33 eV (29% of the mean size) in rev-vdW-DF2, 0.49 (43%) in r²SCAN+rVV10, 0.33 (29%) in optB88-vdW and 0.29 (25%) in RPBE. In rev-vdW-DF2, all of them were too strong. RPBE's error is mostly that of NH₃ and two alkanes, which it binds too weakly or not at all. In rev-vdW-DF2, 7 differences between them of over 0.2 eV (0.61 on average) were 25% off, and 100% had the right sign. So rev-vdW-DF2 missed our pass mark (0.2 eV and 25%, with differences under 50% off and 85% right in sign). Trends between faces are barely tested. No measured case had a halogen, a precursor or a large ligand, or was on Mo or a compound.", "In all 26 whole reactions that were checked against tabulated enthalpies (of metal halides, carbonyls and RuO₄), all four methods put the way from the gaseous precursor to the film too far uphill, by a mean 1.6 to 1.9 eV a molecule (47% to 57% of the mean size). Their spread doesn't show this error, and how it's shared among the steps is unknown.", "That check is of clean faces. Among spectators only two values were checked, water's binding among O on Ru and CO's barrier to burning among O on Rh (with 0.44 of a layer, against the measured 0.5), and the mean absolute error was 0.18 eV (20% of the mean size) in rev-vdW-DF2, 0.33 (37%) in r²SCAN+rVV10, 0.18 (21%) in optB88-vdW and 0.27 (30%) in RPBE. These are too few for a pass.", "A lower arrangement may exist. A fragment that is no step's reactant has seldom had such a start.", "Of 161 random states and tops on covered faces, a search twice as long from another seed found one lower by over 0.1 eV for 29 (18%), by 1.12 eV at most, and only a higher one for 25. It found one for 1 of the 2 that had none.", "In 14 random cases with no spin in the narrower cells, VASP's r²SCAN+rVV10 gave the saddles' heights over their two ends within 0.008 eV of this program's on average (1.0% of their mean size), and 0.04 eV at worst."], "search": "The learned potential PET-MAD relaxed 56 starts, and then 64 changes to the lowest. The starts brought the free molecule down onto the layer or into a hole in it, or took its poses from the clean face, so a lower form may lie behind a barrier. Another learned potential relaxed the lowest again. DFT relaxed 5 of the proposed structures. The given state is from one that was taken from the path of a step.", "reaction": "Rh(hfac)(CO)2(g) → Rh(hfac)(CO)2*", "its_energy_eV": {"covered": {"rev-vdW-DF2": -2.95, "r²SCAN+rVV10": -3.87, "optB88-vdW": -2.77, "RPBE": 0.22, "range": "4.09 eV, 167% of their mean size (1.10 eV without RPBE)", "signs": "differ, but only by RPBE's"}, "clean": {"rev-vdW-DF2": -4.04, "r²SCAN+rVV10": -4.8, "optB88-vdW": -4.08, "RPBE": -1.51}}, "rise_from_the_clean_face_eV": {"rev-vdW-DF2": 1.09, "r²SCAN+rVV10": 0.93, "optB88-vdW": 1.3, "RPBE": 1.73, "range": "0.80 eV, 63% of their mean size (0.37 eV without RPBE)", "signs": "agree"}, "entrance": "PET-MAD pressed the molecule through the layer onto the slab and lifted it off in several ways, and DFT relaxed only the highest point of the lowest one or two, with the height of its centre held and springs that keep its bonds from stretching far, which can raise it. A point whose layer then moved by over 0.8 Å is passed over, so the easiest way in may be lower. It lay 3.6 Å from the slab, and at -0.70 eV against the free molecule in rev-vdW-DF2. So no clear barrier over the gas was seen, but the potential may hide one further in. The layer moved by up to 0.3 Å in that relaxation, so a point further in may lie higher.", "in_rev-vdW-DF2": {"bonded": "Rh to 5 Rh; C to 1 Rh (×5); O to 1 Rh (×2)", "bonded_on_the_clean_face": "Rh to 5 Rh; C to 1 Rh (×4); O to 1 Rh", "bonds_to_the_slab_Å": {"Rh1–Rh(s)": [2.69, 2.79, 2.79, 2.82, 3.0], "C2–Rh(s)": [1.92], "C4–Rh(s)": [1.95], "O6–Rh(s)": [2.22], "C7–Rh(s)": [2.16], "C8–Rh(s)": [2.25], "C10–Rh(s)": [2.12], "O11–Rh(s)": [2.28]}, "own_bonds_Å": {"Rh1–C2": 2.08, "C2–O3": 1.17, "Rh1–C4": 2.03, "C4–O5": 1.17, "Rh1–O6": 2.25, "O6–C7": 1.36, "C7–C8": 1.45, "C8–C10": 1.46, "Rh1–O11": 2.18, "C10–O11": 1.38, "C10–C12": 1.53, "C12–F13": 1.36, "C12–F14": 1.35, "C12–F15": 1.35, "C7–C16": 1.53, "C16–F17": 1.36, "C16–F18": 1.35, "C16–F19": 1.35}, "bader_charge_e": -1.08, "bader_charges_e": {"Rh1": 0.53, "C2": 0.85, "O3": -1.06, "C4": 0.85, "O5": -1.06, "O6": -0.99, "C7": 0.54, "C8": -0.1, "C10": 0.49, "O11": -0.99, "C12": 1.76, "F13": -0.61, "F14": -0.64, "F15": -0.63, "C16": 1.75, "F17": -0.63, "F18": -0.63, "F19": -0.61}, "work_function_eV": {"the_layer_alone": 5.7, "with_it": 5.89}, "wavenumbers_cm-1": "43 48 49 57 60 67 69 80 85 103 125 140 173 192 198 203 213 236 257 284 306 312 324 345 362 380 381 398 420 431 441 448 490 510 548 563 614 632 672 730 767 789 875 978 988 1068 1075 1095 1106 1164 1182 1210 1236 1391 1831 1847 3074", "to_the_nearest_spectators_Å": ["C10–H(l) 2.68", "F17–H(l) 2.89", "C4–H(l) 3.04"], "structure_Å": "Rh1 0.00 0.00 1.03; C2 -0.80 -1.79 1.74; O3 -0.53 -2.25 2.79; C4 -1.53 1.10 1.78; O5 -1.62 1.64 2.82; O6 1.25 1.86 1.29; C7 2.52 1.89 1.77; C8 3.42 0.77 1.93; H9 4.23 0.93 2.64; C10 3.12 -0.64 1.69; O11 1.93 -1.00 1.08; C12 3.39 -1.55 2.89; F13 2.48 -1.29 3.87; F14 3.28 -2.86 2.58; F15 4.62 -1.34 3.42; C16 2.66 2.98 2.84; F17 2.12 4.16 2.45; F18 3.96 3.22 3.17; F19 2.01 2.61 3.97; Rh(s) -0.33 1.11 -1.51; Rh(s) 0.23 -1.54 -1.54; Rh(s) 2.08 0.19 -0.86; Rh(s) -2.41 0.75 0.08; Rh(s) -1.77 -1.94 0.09; Rh(s) 1.51 2.82 -0.69; Rh(s) 3.86 1.98 0.08; Rh(s) 4.47 -0.70 0.06; H(l) 5.38 -1.87 0.95; H(l) 3.72 6.06 0.97; H(l) -4.18 0.35 0.51"}, "notes": ["Rh(hfac)(CO)2* is bound differently on the clean face (Rh to 5 Rh; C to 1 Rh (×4); O to 1 Rh), so the two faces' values are of unlike states."], "run_times": ["a search for a fragment's layers with the learned potential PET-MAD (162 atoms): 3,652 s on 16 vCPUs (AMD EPYC).", "anneals by molecular dynamics, and relaxations with a learned potential, and not DFT (138 atoms): 184 s on one shared H100.", "relaxations with a learned potential, and not DFT, 2 runs (138 to 157 atoms): 1 to 2 s each on one shared H100.", "rev-vdW-DF2 relaxation of a slab in our DFT code, 9 runs (138 to 157 atoms): 109 to 608 s each on 16 vCPUs (AMD EPYC, Intel Xeon).", "rev-vdW-DF2 single point on a slab in our DFT code, with a search for lower electronic states, 7 runs (138 to 157 atoms): 83 to 1,551 s each on 16 vCPUs (AMD EPYC, Intel Xeon).", "a search for a fragment's poses with the learned potential PET-MAD (139 atoms): 3,197 s on 16 vCPUs (Intel Xeon).", "a search for a fragment's poses among spectators with the learned potential PET-MAD (157 atoms): 2,618 s on 16 vCPUs (Intel Xeon).", "r²SCAN+rVV10 single point on a slab in our DFT code, with a search for lower electronic states, 4 runs (138 to 157 atoms): 227 to 568 s each on 16 vCPUs (AMD EPYC, Intel Xeon).", "optB88-vdW single point on a slab in our DFT code, with a search for lower electronic states, 4 runs (138 to 157 atoms): 100 to 158 s each on 16 vCPUs (AMD EPYC, Intel Xeon).", "RPBE single point on a slab in our DFT code, with a search for lower electronic states, 4 runs (138 to 157 atoms): 64 to 283 s each on 16 vCPUs (AMD EPYC, Intel Xeon).", "rev-vdW-DF2 force constants of an adsorbate by finite differences in our DFT code, 4 runs (157 atoms): 1,489 to 2,901 s each on 16 vCPUs (AMD EPYC, Intel Xeon).", "rev-vdW-DF2 relaxation with a molecule's height held in our DFT code, with the learned potential PET-MAD choosing the steps (157 atoms): 889 s on 16 vCPUs (AMD EPYC)."]}